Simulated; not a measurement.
{"formula": "TlAlGeO4", "space_group": "P31c", "property": "spin–orbit splittings at the band edges", "method": {"name": "r²SCAN with spin–orbit coupling", "program": "dft", "known_error": "In our tests on 11 semiconductors with no atom heavier than tellurium, r²SCAN's split-off energies were typically 5% under the measured ones (in Carrier and Wei, arXiv:cond-mat/0403409), while its gaps are usually too narrow, and its spin splittings have had only one test against measurement (Sakano et al., arXiv:1205.3005)."}, "notes": ["The bands, and so the gap, were made self-consistent with spin–orbit coupling, with no atom moved.", "The remaining notes are on the crystal's structure and ground state.", "The gap in r²SCAN is typically 20 to 30% too narrow, by our tests.", "With spin–orbit coupling a gap in r²SCAN is usually too narrow, so it needn't be nearer the real one than the gap without."], "structure": {"cell": {"a": 5.313, "c": 9.093}, "sites": [["Tl", "2a", 0, 0, 0], ["Al", "2b", "1/3", "2/3", 0.1847], ["Ge", "2b", "1/3", "2/3", 0.8021], ["O", "2b", "1/3", "2/3", 0.9933], ["O", "6c", 0.001, 0.3798, 0.7436]], "relaxed_in": "r²SCAN", "starting_structure": "a calculated one, made by putting other elements into a structure from the Materials Project or the Crystallography Open Database and relaxing it with the learned potential PET-OMat"}, "values": {"r²SCAN_gap_without_the_coupling_eV": 4.39, "r²SCAN_gap_with_the_coupling_eV": 4.19, "valence_top_at": "K", "conduction_bottom_at": "M", "valence_spin_splitting_meV": 0, "conduction_spin_splitting_meV": 0, "conduction_spin_splitting_coefficient_α_eV_Å": 0.08}, "ground_state": {"method": "r²SCAN", "program": "dft", "energy_above_hull_meV_per_atom": 5, "magnetic_order": "none"}, "notes_on_the_results": {"notes": ["Without the coupling, neither edge is a threefold level that lies clear of the other bands, so no split-off energy is given.", "Spins at the valence edge: the band's two branches lie within 1 meV of each other. The edge is a valley away from the k-points at which time reversal makes them meet, so it has no linear coefficient.", "Spins at the conduction edge: the band's two branches lie within 1 meV of each other. Near M they part by 2αk, with a linear coefficient α of 0.08 eV Å along [2 1 0] and next to nothing across it. The spins keep mostly to one axis, along [0 0 1]. Their component along it makes up 98% of their squared length, with each direction of k weighted by its splitting squared. Rashba's pattern makes up 42% of the spins' squared length, with the same weights."]}, "run_times": {"this_property": ["r²SCAN+SOC single point with band energies (14 atoms, 48 k-points, with a search for the band edges over many further k-points): 17 s on 16 vCPUs (AMD EPYC)."]}}